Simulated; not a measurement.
{"formula": "Fe7Ni", "space_group": "Im-3m", "property": "electric field gradients and quadrupole couplings", "method": {"name": "r²SCAN", "program": "dft", "known_error": "In our tests on 74 crystals, none a known magnet or with a U, 83 quadrupole couplings lay typically 10% from the measured ones, but small ones can be far off, and in four salts with nearly degenerate d orbitals Fe's Mössbauer splittings were mostly 1.6 to 3 times too large."}, "notes": ["The gradients are for atoms at rest. Vzz is the tensor's principal value of largest size. A site's number counts its element's sites in the structure's order.", "The gradients are those of the magnetic state, whose order, uneven filling of the orbitals or slight distortion can give a site a gradient or an asymmetry that the structure's symmetry forbids. Where it makes a site's atoms differ, the largest is given.", "The remaining notes are on the crystal's structure and ground state.", "r²SCAN puts the magnetic metals Cr, Fe and Co too low in energy beside many of their compounds, so one that has been made can seem unstable, most of all where that element is among its competing phases.", "r²SCAN can give a metal moments that are too large, or that the real one lacks, and can choose the wrong order."], "structure": {"cell": {"a": 5.706}, "sites": [["Fe", "6b", 0, 0.5, 0.5], ["Fe", "8c", 0.25, 0.25, 0.25], ["Ni", "2a", 0, 0, 0]], "relaxed_in": "r²SCAN", "starting_structure": "a calculated one from the Open Quantum Materials Database"}, "values": {"sites": {"Fe1": {"Vzz_1e21_V_per_m2": 2.7, "asymmetry": 0.0, "Vzz_axis": "along ⟨100⟩"}, "Fe2": {"Vzz_1e21_V_per_m2": 4.31, "asymmetry": 0.0, "Vzz_axis": "along ⟨111⟩ (towards a neighbouring Ni)"}, "Ni": {"Vzz_1e21_V_per_m2": 0.0}}}, "ground_state": {"method": "r²SCAN", "program": "dft", "energy_above_hull_meV_per_atom": 2, "magnetic_order": "ferromagnetic"}, "notes_on_the_results": {"notes": ["By Löwdin's projections, Fe1's d orbitals hold 6.83 electrons, and dxy + dx²−y² − (dxz + dyz)/2 − dz² is +0.01, with z along the axis of Vzz; Fe2's d orbitals hold 6.73 electrons, and dxy + dx²−y² − (dxz + dyz)/2 − dz² is +0.18, with z along the axis of Vzz. These counts move charge from anions to cations, so they compare only between sites with like neighbours, and to about 0.03 electron. A positive imbalance makes Vzz more positive, but uneven p orbitals, which aren't counted, often outweigh it."]}, "run_times": {"this_property": ["r²SCAN single point with electric field gradients (8 atoms, 17×17×17 k-mesh, spin-polarised): 27 s on 16 vCPUs (AMD EPYC).", "r²SCAN single point with electric field gradients (8 atoms, 13×13×13 k-mesh, spin-polarised): 29 s on 4 vCPUs (AMD EPYC).", "r²SCAN single point (8 atoms, 10×10×10 k-mesh, spin-polarised): 45 s on 4 vCPUs (AMD EPYC).", "Together these used 12 vCPU-minutes."]}}